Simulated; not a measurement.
{"formula": "RbKC2", "space_group": "Pnma", "property": "spin–orbit splittings at the band edges", "method": {"name": "r²SCAN with spin–orbit coupling", "program": "dft", "known_error": "In our tests on 11 semiconductors with no atom heavier than tellurium, r²SCAN's split-off energies were typically 5% under the measured ones (in Carrier and Wei, arXiv:cond-mat/0403409), while its gaps are usually too narrow, and its spin splittings have had only one test against measurement (Sakano et al., arXiv:1205.3005)."}, "notes": ["The bands, and so the gap, were made self-consistent with spin–orbit coupling, with no atom moved.", "The crystal has an inversion, which with time reversal keeps every level twofold, so no band's spins are split.", "Coordinates of k are in the reciprocal axes of the conventional cell.", "The remaining notes are on the crystal's structure and ground state.", "The gap in r²SCAN is typically 20 to 30% too narrow, by our tests."], "structure": {"cell": {"a": 7.84, "b": 5.776, "c": 8.954}, "sites": [["Rb", "4c", 0.0257, 0.25, 0.1787], ["K", "4c", 0.1393, 0.25, 0.5902], ["C", "8d", 0.2367, 0.6411, 0.3967]], "relaxed_in": "r²SCAN", "starting_structure": "a calculated one from the Materials Cloud three-dimensional crystals database, as copied in the data set Massive Atomic Diversity"}, "values": {"r²SCAN_gap_without_the_coupling_eV": 4.12, "r²SCAN_gap_with_the_coupling_eV": 4.12, "valence_top_at": "near k = (0, 0.42, 0)", "conduction_bottom_at": "near k = (0, 0.5, 0.33)", "valence_spin_splitting_meV": 0, "valence_spin_splitting_coefficient_α_eV_Å": 0, "conduction_spin_splitting_meV": 0, "conduction_spin_splitting_coefficient_α_eV_Å": 0}, "ground_state": {"method": "r²SCAN", "program": "dft", "energy_above_hull_meV_per_atom": 186, "magnetic_order": "none"}, "notes_on_the_results": {"notes": ["Without the coupling, neither edge is a threefold level that lies clear of the other bands, so no split-off energy is given."]}, "run_times": {"this_property": ["r²SCAN+SOC single point with band energies (16 atoms, 24 k-points, with a search for the band edges over many further k-points): 16 s on 16 vCPUs (AMD EPYC)."]}}